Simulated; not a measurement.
{"formula": "NiClF3", "space_group": "P1", "property": "magnetic ordering temperature, exchange couplings and magnons", "method": {"name": "r²SCAN+U+rVV10 (U = 2.4 eV on Ni) fit to collinear orders' energies, with a classical Monte Carlo", "program": "The DFT code and UppASD 6.0.2", "known_error": "On oxides and fluorides with a U it was mostly too low, and came within a quarter of the measured ordering temperature for 7 of 9 in our first test but only 1 of 11 in a second, where it gave 0.1 to 2 times the measured one, and it was far too high for a ferromagnetic iodide."}, "notes": ["The couplings are from the energies of collinear orders, with the relaxed crystal held. 22 runs were made, in cells of up to 20 atoms. The k-meshes have 60 to 120 points.", "The Curie–Weiss temperature is much rougher than an ordering temperature, and can have the wrong sign where couplings compete.", "With a U the couplings and magnons may still be too strong. Classical spins order too low, which can hide that in the temperature.", "An element's sites are numbered as they come in the structure.", "The remaining notes are on the crystal's structure and ground state.", "In our tests on five chlorides and bromides, the gap in r²SCAN with a U was up to 1.5 eV too narrow. We have tested no fluoride, whose gap may be several eV too narrow.", "r²SCAN+U+rVV10 can choose the wrong magnetic order, or give one to a crystal that really has none."], "caution": "Some of these results are doubtful; see the notes after them.", "structure": {"cell": {"a": 5.021, "b": 5.067, "c": 7.253, "alpha": 83.2, "beta": 81.82, "gamma": 61.09}, "sites": [["Ni", "1a", 0, 0, 0], ["Ni", "1a", 0.329, 0.336, 0.0026], ["Cl", "1a", 0.623, 0.5278, 0.4192], ["Cl", "1a", 0.6526, 0.7855, 0.5861], ["F", "1a", -0.0066, 0.681, 0.1395], ["F", "1a", 0.0417, 0.2983, 0.8575], ["F", "1a", 0.2634, 0.0127, 0.1428], ["F", "1a", 0.3406, 0.6674, 0.852], ["F", "1a", 0.6375, 0.2849, 0.158], ["F", "1a", 0.7077, 0.0335, 0.8592]], "relaxed_in": "r²SCAN+U+rVV10 (U = 2.4 eV on Ni)", "starting_structure": "a calculated one from the Alexandria database"}, "values": {"neel_temperature_K": null}, "ground_state": {"method": "r²SCAN+U+rVV10", "program": "dft", "energy_above_hull_meV_per_atom": 124, "magnetic_order": "antiferromagnetic"}, "notes_on_the_results": {"notes": ["The fit is too poor for any of the figures below to be given as a value. Such a misfit comes from couplings of more than two spins, from orbitals that are filled differently in different orders, or from longer couplings than could be fitted.", "They are fitted to E = −Σ J e·e over pairs of unit vectors, so a positive J favours parallel spins. There are 8 couplings, out to 7.3 Å, which take in those of longer bonds. Of the couplings, 6 are too small to tell from none, and taken as none. The fit has no separate term for 6 bonds within that reach, the shortest at 5.13 Å, so their couplings are either missing or taken in by others. The fit misses the energies by 1.0 meV per spin, where those energies span 12 meV per spin. The spins are Ni1 0.7 and Ni2 1.3 μB, as their shares of the net moment when all are parallel.", "The chief couplings in meV, each with the first atom's number of such neighbours and how their spins lie: Ni1–Ni2 +5.92 (1 at 2.89 Å, parallel), −3.95 (1 at 2.94 Å, opposed).", "All of one atom's couplings add up to: Ni1 +9.87, Ni2 +9.87 meV. In such a sum each counts as positive where it favours this order. In the model, parallel spins lie 4.0 meV per spin above this order, with the structure held.", "In the model this order is stable against every small turn, so no spiral, canting or other order lies lower.", "In a classical Monte Carlo (UppASD) it orders at 1.3 K, against 38 K in mean field. Its couplings of over a twentieth of the strongest join the spins only into chains. The Monte Carlo's figure then rests on what little holds the order together, and on the shape of the sample that was simulated, so it isn't given as a value. Whether and where the real crystal orders would also depend on quantum fluctuations and on the anisotropy, which is left out. The Curie–Weiss temperature is +6.7 K for these classical spins.", "Magnons, by UppASD's linear spin-wave theory without anisotropy: their band is 33 meV wide, and long waves travel at 4.6 km/s in the fastest direction. The long waves' speed in the slowest direction couldn't be settled.", "With the same couplings, quantum spins that all had one S would have mean-field and Curie–Weiss temperatures (S + 1)/S times as large as these classical ones. But the model's moments differ in size, and if the real spins do too, no such factor holds."]}, "run_times": {"this_property": ["r²SCAN+U+rVV10 single point, 22 runs (spin-polarised): from 14 s (10 atoms, 120 k-points) to 81 s (20 atoms, 72 k-points) on 16 vCPUs (Intel Xeon), summing to 13 min.", "UppASD, classical Heisenberg Monte Carlo temperature scan with the model's ground state and spin waves (4 spins and 4 couplings per cell, supercells of some thousands of spins): 19 s on 16 vCPUs (AMD EPYC).", "Together these used 3.4 vCPU-hours."]}}